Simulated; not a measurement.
{"formula": "K2Ho2US6", "space_group": "C2/m", "property": "magnetic ground state among collinear orders", "method": {"name": "r²SCAN+rVV10", "program": "Our DFT code, and our DFT code for spin–orbit coupling", "known_error": "On compounds of Ce, Yb and the actinides in our tests, it told rightly whether a magnet has a net moment or is an antiferromagnet in 29 of 41, and gave moments to 30 of 43 that have no magnetic order. Its competing phases and elements may have used any of our builds. Put on one zero, their energies agreed within 0.13 meV per atom in nine of ten, but about one magnetic run in fifty ended in another state."}, "notes": ["The moments are spins alone, and a site's is that within a sphere whose radius is about 0.4 of its atom's shortest bond.", "The values with spin–orbit coupling rest on a further run, with no atom moved and the spins started along c. All the others leave it out. A small change in an actinide's spin doesn't show that the coupling matters little.", "Ho is calculated as trivalent, with its 4f electrons held in the core, so their moment and levels are left out. Its PAW file is pslibrary's, regenerated with an added f projector that was set by agreement with VASP.", "A partly filled 5f shell has several states in r²SCAN, and a calculation can end in one that is up to 0.1 eV per atom above the lowest, with another gap and another ranking of the magnetic orders.", "The moments on uranium are the spins alone, without the orbital moment, which opposes the spin and is usually as large or larger. The real moments on uranium, and their order, may be quite different, or they may vanish.", "r²SCAN puts the filled 5f levels of uranium too high and the empty ones too low, so the real gap may be much wider than r²SCAN's.", "With spin–orbit coupling a gap in r²SCAN+rVV10 is usually too narrow, so it needn't be nearer the real one than the gap without."], "caution": "Some of these results are doubtful; see the notes after them.", "values": {"magnetic_order_without_4f_moments": "antiferromagnetic", "kind_of_order_is_decided_in_this_method": false, "net_moment_without_4f_moments_μB_per_formula_unit": 0.0, "site_moments_without_4f_moments_μB": {"U": [1.9, -1.9]}, "with_spin_orbit": {"sizes_of_spin_moments_without_4f_moments_μB": {"U": 1.77}}, "without_it_on_the_same_k_points": {"sizes_of_spin_moments_without_4f_moments_μB": {"U": 1.9}}, "list_of_orders_from_another_structure_or_filling": [{"order": "the ground state's order (spins opposed in 2/3 of the U–U pairs at 6.89 Å and none at 7.74 Å)", "energy_meV_per_magnetic_atom": -51}, {"order": "spins opposed in 2/3 of the U–U pairs at 6.89 Å and all at 7.74 Å", "energy_meV_per_magnetic_atom": -51}, {"order": "parallel spins", "energy_meV_per_magnetic_atom": 0}, {"order": "spins opposed in none of the U–U pairs at 6.89 Å and all at 7.74 Å", "energy_meV_per_magnetic_atom": 0.0}]}, "structure": {"cell": {"a": 6.894, "b": 11.981, "c": 7.726, "beta": 107.49}, "sites": [["K", "4g", 0, 0.168, 0], ["Ho", "4h", 0, 0.3335, 0.5], ["U", "2c", 0, 0, 0.5], ["S", "4i", 0.2638, 0, 0.3019], ["S", "8j", 0.2315, 0.1672, 0.6983]], "relaxed_in": "r²SCAN+rVV10", "starting_structure": "a calculated one from the Alexandria database"}, "ground_state": {"method": "r²SCAN+rVV10", "program": "Our DFT code, and our DFT code for spin–orbit coupling", "energy_above_hull_meV_per_atom": 19}, "notes_on_the_results": {"notes": ["By their coarse meshes of k-points, the list's energies can be several meV off.", "The magnetic order is undecided, since the lowest states are too close to rank with confidence. One of them has a net moment of 2.0 μB per formula unit, and the values are for another. Spins are opposed in all of the U–U pairs at 6.89 Å and in half at 6.91 Å. The spins form alternating (110) layers, 5.8 Å apart. With its spins parallel, the net moment is 2.00 μB per formula unit, which counts the spin outside the spheres too.", "This is the lowest state found from seven collinear starts. The list's distances and energies, per U, are from rougher runs with fewer k-points, on the structure to which parallel spins first relaxed. With the two compared states relaxed and with the full k-points, this state lies 0.5 meV per U below parallel spins. The gap depends on the order: in r²SCAN+rVV10 and on the same k-points, another state, with a net moment of 2.0 μB per formula unit, has a gap that is 0.13 eV narrower. The list leaves out further states, from +0.1 up.", "Parallel spins gain 56 meV per U by a distortion that changes the crystal's symmetry, to which an opposed order led, and the comparison allows for that. Much of that gain may come from another filling of the f orbitals, and not from the atoms' moves.", "In its magnetic order, a distortion strains the crystal by up to 0.3%, which is averaged out in the structure that is given.", "The list is from before parallel spins gained 56 meV per U, so its differences hold much of that gain, and aren't couplings of the spins.", "The earlier builds can't add it with PAW files that hold 4f electrons in the core. The runs started from the ground state's moments, but not from its filling of the f orbitals, and may have ended in another. The two runs' gaps are 0.91 eV with the coupling and 1.02 eV without it, and the gap that is given adds that change to the ground state's own. The run with the coupling was started afresh, and also from the state without it. The starts ended within 0.1 meV per atom of each other, and the first is given. The spins' common axis was held where it started, and another may be lower in energy."]}}